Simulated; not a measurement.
{"title": "A matched pair for the selective deposition of Al: AlH₃(NMe₃), with aniline as the inhibitor, on Cu(111) and on SiOCH", "precursor": "AlH₃(NMe₃) [trihydrido(trimethylamine)aluminium]", "inhibitor": "aniline", "co-reactant": "H₂ [hydrogen]", "series": ["Selective deposition: each precursor, after aniline, on two surfaces. The first is bare Cu(111), and the second is methylated amorphous SiO₂ (a model of SiOCH), with 2.8 Si–CH₃ and 1.4 OH per nm²"], "method": "Plane-wave PAW DFT, on periodic slabs. Learned potentials quenched any glass and proposed the poses and paths, and r²SCAN+rVV10 refined the lowest, so it gives the structures, bond lengths and charges. The other functionals' energies are single points on those structures, with hybrids only where the slab has a gap. A lower pose or path may exist, and only a few sorts of first reaction were searched. On a layer those were up to three sorts at what is left of the surface, and one attack on the inhibitor.", "known_errors": "Such calculations failed our test of whether they predict a measured selectivity. A kinetic rule, which we fixed beforehand, turned their energies into a call of growth on one surface, on the other, or with no selectivity. It was right for 22 of 50 published cases (44%), where always saying “no selectivity” is right for 25. Of the 25 selective cases it got 6 and had 3 backwards, and it called 9 of the other 25 selective. Where all the functionals agreed it was right for 19 of 38. On 24 further cases it got 11, as does that same guess. This tests the slabs, the energies and that rule together, and says nothing of any one energy's accuracy. The simpler comparisons of rates that are given here weren't tested themselves, and neither they nor the methods' agreement should be read as a forecast of whether or where a film grows. Each surface is one small, ideal patch, which is taken to stay as it is. A rate is that of the most reactive site that was found, however scarce, so a face with few such sites can seem as reactive as one with many. Steps, grain boundaries, dirt, later reactions, the precursor's decomposition in the gas and the growth of nuclei are left out, so a ratio of first steps' rates isn't a film's selectivity. This method's transition states missed our check against measurements: r²SCAN+rVV10 put 18 of 19, mostly of small molecules on silicon and metals, lower against the gas than experiments do, and was off by 0.38 eV on average (76% of their mean size, or 3.7 decades in a rate at 250 °C), and rev-vdW-DF2 by 0.30 eV (59%). A second check judged r²SCAN+rVV10's mean errors by pass marks that we fixed beforehand. Its measurements are mostly of small molecules, and its desorptions mostly of weakly bound ones, near 200 K. The 55 free-energy barriers to desorption from metals were 22% off, mostly too high, which passes, but is no better than guessing one value for all (rev-vdW-DF2 was 30% off, mostly too low, and misses). Without Au and Ag r²SCAN+rVV10's error is 32%, which would miss. The 31 on bare oxides and graphite were 18% off, which passes (rev-vdW-DF2 was 29% off, and misses). The 20 prefactors of desorption were 1.5 decades off, mostly too high, which only just passes, but is no better than guessing one value for all. The 16 free-energy barriers to a first reaction on metals were 26% off, mostly too low, which misses (rev-vdW-DF2 was 26% off, mostly too low, and misses). The 14 free-energy barriers to a layer's decomposition on metals were 51% off, mostly too high, which misses, and is no better than guessing one value for all (rev-vdW-DF2 was 50% off, and misses). The worst was four times too high, in a perfect layer that left its fragments no free site, and 3 more layers gave no value. The 10 chances that a precursor reacts at a collision were 4.2 decades off, too high in 8, which misses, and is no better than guessing one value for all (rev-vdW-DF2 was 4.0 decades off, too high in 8, and misses). About half of those references are our estimates from the dose that saturates a face, whereas the calculation is for its best site. The 12 chances that H₂ or CH₄ reacts at a collision with a metal were 1.6 decades off, too high in 12, which passes (rev-vdW-DF2 was 1.0 decades off, too high in 10, and passes). The 43 full layers' densities were 27% off, which misses. On metals the outcome was right for 42 of 43 molecules that react on heating, and 18 of 27 that leave whole, which misses. Another 5 of its slowest cases hadn't ended. No rate was checked for a precursor of Mo, Ru or Hf, on a native oxide, or for any precursor on a layer. The SiOCH slab may not be in its lowest form. ", "definitions": "Energies are electronic ones, in eV, with no zero-point term. A binding energy, a top and a reaction energy count from the surface and the molecule apart, and are negative where they lie lower. A reaction's top is its highest saddle, or what stands in for one, and its products may lie higher still. Its barrier is that top above the whole molecule's bound state, as it's given. No barrier was searched between that state and the gas or a path's start, so the desorption barrier is taken as the binding's size. A reaction's values are those of the site where its path was followed, and its product may lie lower at another. A table of the fastest reaction's rates takes each method's own fastest at each temperature. But on a layer each reaction's way in from the gas was followed too, and gives the top where it's the harder step. A layer's loss counts from the intact layer, with any co-reactant apart. It's that of one of the better-held molecules, so a weaker one may go sooner, and the last ones later. A method that has no value for it is given r²SCAN+rVV10's in the fates. Those and the uptakes are a freshly dosed layer's, before any co-reactant. A star marks what is bound to the surface, and ·H a molecule or ligand that has taken up a hydrogen.", "rates": {"about": "Rates are by transition-state theory, from each named method's energies on r²SCAN+rVV10's structures, with a value for each temperature. The spread is the range of the methods' logarithms. rev-vdW-DF2 and optB88-vdW are close kin, so their agreement shows little. Gases are ideal, with their translation, rigid rotation, symmetry number and spin. Calculated vibrations are r²SCAN+rVV10's harmonic ones, of the whole molecule and of the surface's light atoms that it engages. A small imaginary one counts as real, and any under 50 cm⁻¹ is raised to that. Estimated vibrations come from a rule of ours, which turns a gas's rigid motions into soft vibrations and is fitted to calculated ones, so their prefactors are only typical ones. On 919 calculated states, most of them outside that fit, it misses the free energy's thermal part by 12% on average (about 13-fold in a rate at 280 °C), and by far more with bulky ligands, so it's shifted to match a like calculated state where there is one. For a bulky precursor that is bonded or reacting on an insulator's layer, that shift instead comes from fits of ours to how tightly its structure is held, made on about 4,000 calculated states. With each face left out in turn, they miss those states' thermal part by 5% on average (about threefold in a rate at 250 °C). They're less sure in the most crowded states, and at a top that is no saddle. On a conductor's layer the same fits are used, and are less sure, since they were made on insulators. They're corrected there by half of their mean miss on the clean face, for that precursor or else for others. Every site is taken to cover 0.2 nm², to match the calculated one, to ignore its neighbours and to trap each molecule that strikes it while it's empty. Desorption follows from that by detailed balance. “At once” marks a constant over kT/h, about 10¹³ s⁻¹, where this theory fails and no spread is given. A reaction's rate is how fast an unreacted site is converted for good, if that were its only reaction. A product can fall back until its by-product leaves, or until a further step uses it up, which is assumed to take a second. Only the time that a site spends unreacted is counted, so a rate can exceed that step's. A reaction with no barrier, whose product lies below the bound molecule, is taken straight from the gas, with no wait as that molecule, so its rate is an upper limit. A layer's group that leaves as a molecule counts as lost only once it's in the gas. An H atom that splits off an arriving molecule on a metal is assumed not to return. The rate includes the wait for a molecule, so it can't exceed the collisions, and methods that all reach that limit may still differ on the barrier. Tunnelling, other conformers and a weakly bound molecule's free gliding are left out, so the spread isn't the whole error. These are single steps on an ideal face, and not rates of growth.", "celsius": [150, 250, 350], "pressures_Pa": {"precursor": 10, "inhibitor": 100, "co-reactant": 100}}, "surfaces": {"Cu(111)": {"is": "bare Cu(111)", "work_function_eV": {"r²SCAN+rVV10": 4.93}}, "SiOCH": {"is": "methylated amorphous SiO₂ (a model of SiOCH), with 2.8 Si–CH₃ and 1.4 OH per nm²", "note": "This is one patch of 1.5 nm² of one glass, whose sites differ from each other and from other patches'. It has strained small rings, and hollows about 5 Å deep. Its methyls are all on top, where a real low-k film also has them inside, and often pores.", "slab's_band_edges_from_the_vacuum_eV": {"r²SCAN+rVV10": {"highest_filled": -7.73, "lowest_empty": -1.43}, "HSE06-D3(BJ)": {"highest_filled": -8.57, "lowest_empty": -1.24}}}}, "precursor_on_the_clean_surfaces": {"Cu(111)": {"cell": "0.88 nm², 64 atoms before the gas, 4×4 k-points and 510 eV", "whole_molecule": {"held_by": "3 bonds between its Al and the face's Cu and 2 bonds between its H and the face's Cu", "shortest_distances_Å": {"its Al to the face's Cu": 2.46, "its H to the face's Cu": 1.6}, "its_most_stretched_bond": "Al–H, by 11%", "bader_charge_of_the_bound_molecule_e": 0.36, "binding_energy_eV": {"r²SCAN+rVV10": -1.93, "rev-vdW-DF2": -1.48, "optB88-vdW": -1.42, "spread": "0.51 eV (26%)"}, "vibrations": "calculated", "desorption": {"log10_prefactor_per_second_at_250_C": 17.0, "log10_rate_constant_per_second": {"r²SCAN+rVV10": [-5.1, -0.8, 2.0], "rev-vdW-DF2": [0.4, 3.6, 5.7], "optB88-vdW": [1.0, 4.1, 6.2], "spread": [6.1, 4.9, 4.2]}}}, "fastest_reaction_by_r²SCAN+rVV10_at_250_C": {"equation": "AlH₃(NMe₃) → AlH₂(NMe₃)* + H*", "doubts": ["Some of these results are doubtful; see the notes after them."], "sort": "scission of its Al–H bond", "bader_charge_of_the_gas's_atoms_at_its_end_e": 0.43, "reaction_energy_eV": {"r²SCAN+rVV10": -2.16, "rev-vdW-DF2": -1.67, "optB88-vdW": -1.59, "spread": "0.57 eV (26%)"}, "vibrations": "calculated", "notes_on_the_results": {"doubts": ["No barrier was found on the path to its product, so its rate is an upper limit.", "Its reaction energy is that of a lower form of the product, to which no way was calculated."]}}, "other_reactions": [{"equation": "AlH₃(NMe₃) → AlH₃* + NMe₃*", "doubts": ["Some of these results are doubtful; see the notes after them."], "r²SCAN+rVV10": {"reaction_energy_eV": -1.72}, "notes_on_the_results": {"doubts": ["At 250 °C its product mostly falls back.", "Its saddle is very loose, or another motion's.", "Its reaction energy is that of a lower form of the product, to which no way was calculated."]}}]}, "SiOCH": {"cell": "1.45 nm², 109 atoms before the gas, 1×1 k-points and 540 eV", "whole_molecule": {"held_by": "1 dihydrogen bond between its H and the face's H", "shortest_distances_Å": {"its H to the face's H": 1.54}, "bader_charge_of_the_bound_molecule_e": 0.06, "binding_energy_eV": {"r²SCAN+rVV10": -0.78, "rev-vdW-DF2": -0.75, "optB88-vdW": -0.95, "HSE06-D3(BJ)": -0.87, "ωB97M-V": -0.8, "spread": "0.20 eV (26%)"}, "vibrations": "calculated", "desorption": {"log10_prefactor_per_second_at_250_C": 16.5, "log10_rate_constant_per_second": {"r²SCAN+rVV10": [8.6, 10.1, 11.1], "rev-vdW-DF2": [8.9, 10.4, 11.3], "optB88-vdW": [6.5, 8.5, 9.7], "HSE06-D3(BJ)": [7.6, 9.3, 10.4], "ωB97M-V": [8.3, 9.9, 10.9], "spread": [2.4, 1.9, 1.6]}}}, "fastest_reaction_by_r²SCAN+rVV10_at_250_C": {"equation": "O–H* + AlH₃(NMe₃) → O–AlH₂(NMe₃)* + H₂", "sort": "exchange of its H with the face's O–H", "lengths_at_its_top_Å": {"O–H, parting": 1.17, "Al–H, parting": 1.77, "H–H, forming": 1.09, "Al–O, forming": 2.02}, "reaction_energy_with_the_by_product_in_the_gas_eV": {"r²SCAN+rVV10": -1.98, "rev-vdW-DF2": -1.9, "optB88-vdW": -2.11, "HSE06-D3(BJ)": -1.93, "ωB97M-V": -1.97, "spread": "0.21 eV (11%)"}, "desorption_barrier_of_the_by_product_eV": {"r²SCAN+rVV10": 0.04, "rev-vdW-DF2": 0.05, "optB88-vdW": 0.07, "HSE06-D3(BJ)": 0.06, "ωB97M-V": 0.05, "spread": "0.03 eV"}, "vibrations": "calculated", "log10_prefactor_per_second_at_250_C": 11.7}, "other_reactions": [{"equation": "AlH₃(NMe₃) → AlH₃* + NMe₃", "doubts": ["Some of these results are doubtful; see the notes after them."], "r²SCAN+rVV10": {"reaction_energy_with_the_by_product_in_the_gas_eV": 0.44}, "notes_on_the_results": {"doubts": ["Its saddle is very loose, or another motion's."]}}]}}, "inhibitor_on_the_clean_surfaces": {"Cu(111)": {"cell": "0.88 nm², 64 atoms before the gas, 4×4 k-points and 510 eV", "whole_molecule": {"held_by": "1 bond between its N and the face's Cu", "shortest_distances_Å": {"its N to the face's Cu": 2.21}, "bader_charge_of_the_bound_molecule_e": 0.06, "binding_energy_eV": {"r²SCAN+rVV10": -1.18, "rev-vdW-DF2": -0.86, "optB88-vdW": -0.96, "spread": "0.32 eV (27%)"}, "vibrations": "calculated", "desorption": {"log10_prefactor_per_second_at_250_C": 17.2, "log10_rate_constant_per_second": {"r²SCAN+rVV10": [4.3, 6.8, 8.4], "rev-vdW-DF2": [8.1, 9.8, 11.0], "optB88-vdW": [6.9, 8.9, 10.2], "spread": [3.8, 3.0, 2.6]}}}, "fastest_reaction_by_r²SCAN+rVV10_at_250_C": {"equation": "aniline → NHPh* + H*, by N–H scission", "doubts": ["Some of these results are doubtful; see the notes after them."], "sort": "scission of its N–H bond", "lengths_at_its_top_Å": {"N–H, parting": 1.62}, "bader_charge_of_the_gas's_atoms_at_its_end_e": -0.78, "vibrations": "calculated", "log10_prefactor_per_second_at_250_C": 12.5, "notes_on_the_results": {"doubts": ["By r²SCAN+rVV10 at 250 °C its H could return within a second, so its rate holds only if that H is carried off.", "Its reaction energy is that of a lower form of the product, to which no way was calculated."]}}, "other_reactions": [{"equation": "aniline → C₆H₆N* + H*, by C–H scission"}]}, "SiOCH": {"cell": "1.45 nm², 109 atoms before the gas, 1×1 k-points and 540 eV", "whole_molecule": {"held_by": "1 hydrogen bond between its N and the face's H and 1 hydrogen bond between its H and the face's O", "shortest_distances_Å": {"its N to the face's H": 1.87, "its H to the face's O": 2.24}, "bader_charge_of_the_bound_molecule_e": 0.06, "binding_energy_eV": {"r²SCAN+rVV10": -0.93, "rev-vdW-DF2": -0.91, "optB88-vdW": -1.13, "HSE06-D3(BJ)": -1.05, "ωB97M-V": -0.98, "spread": "0.22 eV (24%)"}, "vibrations": "calculated", "desorption": {"log10_prefactor_per_second_at_250_C": 17.6, "log10_rate_constant_per_second": {"r²SCAN+rVV10": [7.8, 9.7, 10.9], "rev-vdW-DF2": [8.1, 9.9, 11.1], "optB88-vdW": [5.4, 7.8, 9.3], "HSE06-D3(BJ)": [6.3, 8.5, 9.9], "ωB97M-V": [7.2, 9.2, 10.5], "spread": [2.7, 2.1, 1.8]}}}, "fastest_reaction_by_r²SCAN+rVV10_at_250_C": {"equation": "aniline → NHPh* + H*, by N–H scission, opening one of the face's Si–O bonds", "doubts": ["Some of these results are doubtful; see the notes after them."], "sort": "scission of its N–H bond", "lengths_at_its_top_Å": {"N–H, parting": 1.48, "O–Si, parting": 1.95, "H–O, forming": 1.08, "N–Si, forming": 1.84}, "bader_charge_of_the_gas's_atoms_at_its_end_e": -0.11, "vibrations": "calculated", "log10_prefactor_per_second_at_250_C": 12.2, "notes_on_the_results": {"doubts": ["By r²SCAN+rVV10 at 250 °C its product mostly falls back, so its rate rests on the assumed further step, and would be higher if that is quicker."]}}, "other_reactions": [{"equation": "OH* + aniline → NHPh* + H₂O", "r²SCAN+rVV10": {"reaction_energy_with_the_by_product_in_the_gas_eV": 0.24}}]}}, "inhibitor_layers": {"Cu(111)": {"form": "a layer of C₆H₆N from aniline, held by N–Cu bonds (aniline → C₆H₆N* + ½ H₂)", "height_Å": 6.4, "bonds_to_the_face": {"N–Cu": {"for_each_molecule": 2.0, "mean_Å": 2.04}}, "share_of_the_face_hidden_from_above": 1.0, "widest_opening_from_above_Å": 0.1, "widest_opening_with_one_missing_Å": 1.8, "energy_of_adding_the_first_eV": {"r²SCAN+rVV10": -0.46, "rev-vdW-DF2": -0.1, "optB88-vdW": -0.18, "spread": "0.36 eV (78%)"}, "notes_on_the_results": {"doubts": ["At 200 °C, with the inhibitor at 100 Pa and what it gives off at 0.1 Pa, this layer's free energy is about 1.2 eV a cell above that of the clean face, by r²SCAN+rVV10 and a lone molecule's thermal terms. So it would fill only with more of the inhibitor, or less of that gas."]}}, "SiOCH": {"form": "a layer of C₆H₆N and H from aniline, held by N–Si bonds, in which each molecule has opened one of the face's own bonds (aniline → C₆H₆N* + H*)", "doubts": ["Some of these results are doubtful; see the notes after them."], "height_Å": 5.3, "bonds_to_the_face": {"N–Si": {"for_each_molecule": 1.0, "mean_Å": 1.73}}, "hydrogen_bonds": {"the face's O–H to its N": {"for_each_molecule": 0.2, "mean_Å": 1.81}}, "share_of_the_face_hidden_from_above": 0.88, "widest_opening_from_above_Å": 2.2, "widest_opening_with_one_missing_Å": 3.1, "face's_protons_left_in_the_cell": {"O–H": 8}, "energy_of_adding_the_first_eV": {"r²SCAN+rVV10": -0.95, "rev-vdW-DF2": -0.88, "optB88-vdW": -1.04, "HSE06-D3(BJ)": -1.04, "ωB97M-V": -0.98, "spread": "0.16 eV (17%)"}, "notes_on_the_results": {"doubts": ["By r²SCAN+rVV10 this form wouldn't be taken up in 100 s at 100 Pa and then stay for a second, between 100 and 300 °C, so the layer may not form.", "Its first molecule's energy is -0.95 eV in r²SCAN+rVV10, where the separate calculation of its reactions on the clean face gave -0.54, at another site or in another pose or cell.", "The layer with a hole lies 0.5 eV above the best packing of as many molecules, and one of its face's atoms is 3.3 Å from its place on the clean face. So the hole may be more reactive than a site that was never filled."]}}}, "precursor_on_a_full_layer": {"Cu(111)": {"note": "These take the layer as given, though r²SCAN+rVV10 doesn't show it to stay at 350 °C.", "whole_molecule": {"held_by": "no bond or hydrogen bond, going by distances", "shortest_distances_Å": {"its H to an inhibitor's H": 2.32}, "height_of_its_Al_above_the_undisturbed_layer's_highest_heavy_atom_Å": 3.7, "bader_charge_of_the_bound_molecule_e": 0.01, "binding_energy_eV": {"r²SCAN+rVV10": -0.3, "rev-vdW-DF2": -0.31, "optB88-vdW": -0.44, "spread": "0.14 eV (47%)"}, "vibrations": "estimated", "desorption": {"log10_rate_constant_per_second": {"r²SCAN+rVV10": ["at once", "at once", "at once"], "rev-vdW-DF2": ["at once", "at once", "at once"], "optB88-vdW": [12.5, "at once", "at once"]}}}}, "SiOCH": "It wasn't calculated, since this layer isn't shown to stay at any of these temperatures, by any of the methods."}, "precursor_on_a_layer_with_one_molecule_missing": {"Cu(111)": {"note": "These take the layer as given, though r²SCAN+rVV10 doesn't show it to stay at 350 °C.", "whole_molecule": {"held_by": "no bond or hydrogen bond, going by distances", "shortest_distances_Å": {"its H to an inhibitor's C": 2.63}, "height_of_its_Al_above_the_undisturbed_layer's_highest_heavy_atom_Å": 3.6, "bader_charge_of_the_bound_molecule_e": 0.0, "binding_energy_eV": {"r²SCAN+rVV10": -0.38, "rev-vdW-DF2": -0.34, "optB88-vdW": -0.51, "spread": "0.17 eV (45%)"}, "vibrations": "estimated", "desorption": {"log10_rate_constant_per_second": {"r²SCAN+rVV10": ["at once", "at once", "at once"], "rev-vdW-DF2": ["at once", "at once", "at once"], "optB88-vdW": [11.6, 12.6, "at once"]}}}, "fastest_reaction_by_r²SCAN+rVV10_at_250_C": {"doubts": ["Its top is a structure with the whole precursor held where its way in between the inhibitors was hardest in the learned potential.", "Some of these results are doubtful; see the notes after them."], "sort": "scission of its Al–H bond", "vibrations": "estimated", "log10_prefactor_per_second_at_250_C": 11.4, "notes_on_the_results": {"doubts": ["A constrained structure stands in for its transition state, so its rate is rough. By r²SCAN+rVV10 at 250 °C its H could return within a second, so its rate holds only if that H is carried off.", "Other bonds changed too, or an inhibitor was pushed up, and the energies include that."]}}, "other_reactions": [{"doubts": ["Some of these results are doubtful; see the notes after them."], "r²SCAN+rVV10": {"reaction_energy_with_the_by_product_in_the_gas_eV": -0.77}, "notes_on_the_results": {"doubts": ["Its top is a constrained structure, and no saddle.", "Its top is a structure with the whole precursor held where its way in between the inhibitors was hardest in the learned potential. That top, and so the barrier, are those of getting in between the inhibitors, and not of the change in bonds.", "The surface without what leaves was built afresh from the undisturbed layer, which gave a lower form than the search's own. No path to that form was searched.", "Other bonds changed too, or an inhibitor was pushed up, and the energies include that."]}}]}, "SiOCH": "It wasn't calculated, since this layer isn't shown to stay at any of these temperatures, by any of the methods."}, "comparison": {"about": "These are calculated steps on ideal slabs, and no forecast of whether or where a film grows, even where the methods agree. A rule that we built on such steps called 22 of 50 published cases of selective deposition rightly (44%), where always saying “no selectivity” gets 25. What follows comes from the same states as the rates above. The precursor's uptake is how often an empty site gains it for at least a second. Where the bound molecule stays that long, every collision is assumed to count, less any that a calculated saddle before that state turns back. Otherwise it's the collisions times the chance of its likeliest reaction that leaves its central atom there. It has a range where a product can fall back or carry that atom off, or where the whole molecule, if it ignored its neighbours, would fill most sites but leaves within a second, as the further step that uses that state up takes a second or no time. Where r²SCAN+rVV10 has a by-product leave within that second, its calculated exit is the further step, and gives no range. By our own criterion the inhibitor stays where a lone molecule takes the layer's form within 100 s at 100 Pa, and then can't return to the gas within a second. A form that loses an H to a metal, or an acidic one to a bare metallic nitride's N or a metal's adsorbed O (whose hop to the metal is assumed), stays instead unless it's over 0.2 eV uphill in free energy, with that H adsorbed or gone as H₂ at 0.1 Pa, and always where we lack the H's energy. The layer is then taken to be complete, unless heat removes one of its molecules, or takes one over the top of a scission on a metal (other than a β hydrogen's), within a second, which may only thin it, and the precursor then has no rate. Nor has it where a form that wouldn't last crosses such a top, or loses one of two fragments other than H, sooner than it returns to the gas. Otherwise, where no form stays the surface is taken to be clean, though a few molecules may still break there, and where only another form does, whose layer wasn't calculated, the precursor has no rate. A layer is full by our own cut-off on what a further molecule gains, and a missing molecule's site is as it was before the inhibitor came. Further bonds, cross-links and reactions of a molecule's leftover ligands are left out, and only a few sorts of loss were searched. A form that has given off a by-product is assumed not to return, though on a hydroxylated oxide it might, by taking a neighbouring OH's proton.", "the_inhibitor's_fate": {"Cu(111)": {"note": "These leave out its decomposition, which has no calculated rate.", "r²SCAN+rVV10": ["stays but may not fill its layer", "stays only if its by-product can't return", "doesn't stay"], "rev-vdW-DF2": ["doesn't stay", "doesn't stay", "doesn't stay"], "optB88-vdW": ["doesn't stay", "doesn't stay", "doesn't stay"]}, "SiOCH": {"r²SCAN+rVV10": ["doesn't stay by the paths that were found", "doesn't stay by the paths that were found", "doesn't stay"], "rev-vdW-DF2": ["doesn't stay by the paths that were found", "doesn't stay by the paths that were found", "doesn't stay"], "optB88-vdW": ["doesn't stay by the paths that were found", "doesn't stay by the paths that were found", "doesn't stay"], "HSE06-D3(BJ)": ["doesn't stay by the paths that were found", "doesn't stay by the paths that were found", "doesn't stay"], "ωB97M-V": ["doesn't stay by the paths that were found", "doesn't stay by the paths that were found", "doesn't stay"]}}, "log10_of_the_precursor's_uptake_on_Cu(111)_over_that_on_SiOCH": {"without the inhibitor": {"r²SCAN+rVV10": [1.4, 2.1, 2.5], "rev-vdW-DF2": [2.3, 2.8, 3.1], "optB88-vdW": [0.5, 1.2, 1.8], "spread": [1.8, 1.6, 1.3]}}, "at_250_C": {"the inhibitor": "By r²SCAN+rVV10, on Cu(111) the inhibitor stays only if its by-product can't return, and on SiOCH it doesn't stay by the paths that were found. On Cu(111) the layer's form lasts only if the H that it loses is carried off. On Cu(111) the full layer's free energy is about 1.7 eV a cell above that of the clean face, with its by-product at 0.1 Pa, so it may not fill. On Cu(111) no rate is given for the layer's loss by heat or H₂. By rev-vdW-DF2 and optB88-vdW, on Cu(111) it doesn't stay.", "without the inhibitor": "By r²SCAN+rVV10, on Cu(111) the precursor binds by 1.9 eV and stays, and is assumed to be taken up at every collision, which is an upper limit, as any barrier on its way in is left out. On SiOCH the precursor is taken up by reacting (O–H* + AlH₃(NMe₃) → O–AlH₂(NMe₃)* + H₂), at about 10^2 s⁻¹. Its calculated uptake is at least tenfold faster on Cu(111) by all 3 methods. It's over 1 s⁻¹ on both by all 3 methods."}}}